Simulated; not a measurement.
{"material": "GaN with Mg on 12.5% of the cation sites and Ge on 12.5% of the cation sites, stress-free", "series": ["GaN with 6 Mg on cation sites and 6 X on cation sites, in a cell of 48 formula units, stress-free: the element X changes", "GaN with 6 X on cation sites and 6 Ge on cation sites, in a cell of 48 formula units, stress-free: the element X changes", "GaN with n Mg on cation sites and n Ge on cation sites, in a cell of 48 formula units, stress-free: the number n changes"], "method": "Plane-wave PAW DFT in our DFT code, with static nuclei, in a neutral periodic cell of 48 formula units, Ga36Mg6Ge6N48. Structures were searched with the learned potential PET-MAD, which also proposed the steps, and relaxed on r²SCAN+rVV10's forces at the k-point (¼, ¼, ¼). Values in r²SCAN, PBEsol and LDA are each relaxed again in that functional, on its own lattice, and HSE06's are single points on the r²SCAN+rVV10 structures. Energies, gaps and charges are taken on four k-points that include Γ, after a search for lower electronic states, which also tries spin in the main method, and in the others if the gap is narrow. A gap is between the last filled and the first empty level there, a defect's included. The smooth cutoff is centred at 570 eV, or 510 eV in HSE06. The cell's size and c/a are free, and it keeps its hexagonal shape. The cations are in one fixed quasi-random arrangement. Coordinations are Hoppe's effective ones, with their weighted bond lengths. The dopants' and vacancies' sites aren't searched again in the reversed state, so it can differ in energy. Uniform reversal is a climbing elastic band on which the columns of atoms along c are held in step. The atoms are otherwise free. A barrier is its top over the starting state. That top wasn't tested for a second unstable direction, so a lower way may lie beside it. The polarisation is half the charge that a reversal moves along c, by Berry phases. Those phases, and the images' and the reversed state's energies, are at (¼, ¼, ¼). The steepest slope is the field along c at which the band's own path would run downhill throughout. Nothing is relaxed in a field, so it only estimates the intrinsic coercive field. Real films switch by nuclei and moving walls, at lower fields. The free path holds no atoms, and its barrier depends on the cell's size. It was searched with PET-MAD, on which its way between the saddles rests. The other methods have only the saddle that is highest in the main one.", "known_errors": ["The checks against measurements give mean differences, for r²SCAN+rVV10 unless another method is named. Our marks were set beforehand. A value's is in brackets, and changes between compositions or stresses have to be within 50% of their size, with 80% going the right way.", "The polarisation, against the remanent one of AlScN, AlBN, AlYN, AlGdN, GaScN and ZnMgO films: 7% off on 15 values (mark 10%); the changes are 37% off; 6 of 6 go the right way. This met our marks.", "The steepest slope of a uniform reversal's energy against its polarisation, in stress-free cells, against alloy films' coercive fields: 4.0 times as large on 9 values (mark 50%). This missed our marks. In clamped AlScN it's 6 times. Films switch by nuclei and moving walls.", "That slope's relative changes, against those of coercive fields: the changes are 39% off; 12 of 14 go the right way. This met our marks.", "Barriers have no measured values. Other dopants weren't checked, nor the effects of vacancies.", "VASP's r²SCAN+rVV10 differs by 1% on 6 barriers (of 228 meV per formula unit on average).", "In undoped crystals, on 24 barriers (of 409 meV per formula unit on average), the differences from the RPA are 3% for r²SCAN+rVV10, 4% for r²SCAN, 8% for PBEsol, 4% for LDA and 2% for HSE06.", "The free path is searched twice, the second time harder, and the lower sound one is kept. ", "Our DFT code warns that the Berry phases' mesh is coarse, but 2×2×4 k-points changed 7 polarisations by 0.2% at most.", "Another quasi-random arrangement of the dopants changed 12 uniform barriers by 4% on average, and 19 meV per formula unit at most."], "starting_state": {"r²SCAN+rVV10": {"a_A": 3.193, "c_A": 5.182, "c_over_a": 1.623, "mean_u": 0.3777, "least_and_most_buckling_of_a_column_A": [0.54, 0.7], "volume_per_cation_site_A3": 22.87, "by_element": {"Ga": {"coordination": 3.9, "bond_A": 1.942, "bader_charge_e": 1.66}, "Ge": {"coordination": 3.9, "bond_A": 1.88, "bader_charge_e": 2.06}, "Mg": {"coordination": 4.0, "bond_A": 2.036, "bader_charge_e": 1.7}, "N": {"coordination": 3.9, "bond_A": 1.942, "bader_charge_e": -1.72}}}, "gap_eV": {"r²SCAN+rVV10": 1.69, "HSE06": 2.59}}, "uniform_reversal": {"by the layered hexagonal structure": {"motion": "Each buckled layer flattens, and buckles the other way.", "barrier_meV_per_formula_unit": {"r²SCAN+rVV10": 414.3, "r²SCAN": 422.6, "PBEsol": 391.0, "LDA": 403.8, "HSE06": 419.5}, "polarisation_uC_per_cm2": {"r²SCAN+rVV10": 132.6, "r²SCAN": 132.0, "PBEsol": 132.1, "LDA": 134.8}, "steepest_slope_as_a_field_there_and_back_MV_per_cm": {"r²SCAN+rVV10": [40.0, 40.1], "r²SCAN": [40.2, 40.3], "PBEsol": [38.3, 38.1], "LDA": [39.2, 39.3]}, "reversed_state's_energy_meV_per_formula_unit": {"r²SCAN+rVV10": 0.0, "r²SCAN": 0.1, "PBEsol": -0.1, "LDA": -0.2}, "r²SCAN+rVV10": {"anions'_mean_travel_against_the_cations_A": 1.268, "effective_charge_of_an_anion_over_that_travel_e": -2.99, "images": {"charge_switched_uC_per_cm2": [0.0, 6.5, 16.8, 33.5, 59.4, 93.7, 133.2, 171.1, 204.8, 230.8, 247.9, 258.6, 265.2], "energy_meV_per_formula_unit": [0.0, 22.4, 81.2, 169.1, 276.4, 374.2, 415.1, 376.9, 281.6, 173.6, 84.3, 23.3, 0.0], "largest_force_left_eV_per_A": 0.05}}, "top": {"r²SCAN+rVV10": {"a_A": 3.332, "c_A": 4.603, "c_over_a": 1.381, "mean_u": 0.5003, "least_and_most_buckling_of_a_column_A": [-0.01, 0.0], "volume_per_cation_site_A3": 22.13, "by_element": {"Ga": {"coordination": 3.7, "bond_A": 1.954, "bader_charge_e": 1.7}, "Ge": {"coordination": 4.1, "bond_A": 1.912, "bader_charge_e": 2.1}, "Mg": {"coordination": 4.2, "bond_A": 2.074, "bader_charge_e": 1.71}, "N": {"coordination": 3.7, "bond_A": 1.958, "bader_charge_e": -1.75}}}, "gap_eV": {"r²SCAN+rVV10": 1.54, "HSE06": 2.37}}}}, "lowest_free_path_found": {"search": "PET-MAD relaxed 10 paths, towards 1 reversed state. The one that was kept, by its r²SCAN+rVV10 top, began as the route by the layered hexagonal structure, taken by single columns. It has 18 high summits in PET-MAD, of which r²SCAN+rVV10 refined 1.", "barrier_meV_per_formula_unit": {"r²SCAN+rVV10": 104.9, "r²SCAN": 99.5, "PBEsol": 98.0, "LDA": 104.6, "HSE06": 96.1}, "r²SCAN+rVV10": {"barrier_eV_per_cell": 5.04, "barrier_over_the_lowest_uniform_one": 0.25, "columns_at_the_top": {"under a fifth of the way": 15, "on their way": 1, "over four fifths of the way": 8}}, "top": {"r²SCAN+rVV10": {"a_A": 3.208, "c_A": 5.247, "c_over_a": 1.635, "mean_u": 0.4595, "least_and_most_buckling_of_a_column_A": [-0.72, 0.73], "volume_per_cation_site_A3": 23.39, "by_element": {"Ga": {"coordination": 3.9, "bond_A": 1.939, "bader_charge_e": 1.67}, "Ge": {"coordination": 4.0, "bond_A": 1.877, "bader_charge_e": 2.07}, "Mg": {"coordination": 3.9, "bond_A": 2.04, "bader_charge_e": 1.7}, "N": {"coordination": 3.8, "bond_A": 1.938, "bader_charge_e": -1.72}}}, "gap_eV": {"r²SCAN+rVV10": 1.71, "HSE06": 2.59}}}, "changes": {"from": "GaN, stress-free", "the barrier to uniform reversal by the layered hexagonal structure, in meV per formula unit": {"r²SCAN+rVV10": -75.9, "r²SCAN": -72.8, "PBEsol": -77.1, "LDA": -83.2, "HSE06": -70.2, "methods_agree_on_the_sign": "yes"}, "the barrier on the lowest free path found, in meV per formula unit": {"r²SCAN+rVV10": -21.3, "r²SCAN": -20.5, "PBEsol": -20.5, "LDA": -22.0, "HSE06": -20.3, "methods_agree_on_the_sign": "yes"}, "the polarisation that reverses by the layered hexagonal structure, in μC/cm²": {"r²SCAN+rVV10": -1.6, "r²SCAN": -1.5, "PBEsol": -1.6, "LDA": -1.8, "methods_agree_on_the_sign": "yes"}}, "r²SCAN+rVV10_structure_at_the_top_by_the_layered_hexagonal_structure": {"cell_A": [[9.997, 0.0, 0.0], [0.0, 11.543, 0.0], [0.0, 0.0, 9.206]], "fractional_positions": {"Ga": "0.0027 0.9963 0.9738; 0.1697 0.2494 0.9632; 0.0034 0.1673 0.2191; 0.1684 0.4147 0.2155; 0.9986 0.9978 0.4651; 0.1690 0.2500 0.4751; 0.9987 0.1661 0.7195; 0.1579 0.4140 0.7219; 0.0007 0.5006 0.9699; 0.0003 0.6653 0.2243; 0.1716 0.9172 0.2253; 0.9996 0.4999 0.4688; 0.1641 0.7491 0.4801; 0.9953 0.6671 0.7154; 0.1670 0.9191 0.7145; 0.3362 0.1678 0.2251; 0.4976 0.4166 0.2200; 0.4983 0.2520 0.4893; 0.3302 0.4992 0.9450; 0.5016 0.7478 0.9576; 0.4988 0.9173 0.2090; 0.5042 0.7505 0.4812; 0.5018 0.9177 0.7293; 0.8339 0.2500 0.9694; 0.6611 0.1702 0.2165; 0.6652 0.9984 0.4652; 0.8323 0.2462 0.4691; 0.6692 0.1638 0.7225; 0.8356 0.4150 0.7182; 0.6676 0.4986 0.9566; 0.8355 0.7513 0.9724; 0.8309 0.9211 0.2103; 0.6668 0.5005 0.4818; 0.8330 0.7550 0.4665; 0.6749 0.6702 0.7194; 0.8337 0.9202 0.7288", "Ge": "0.1635 0.7503 0.9602; 0.4982 0.2547 0.9489; 0.3340 0.6616 0.2181; 0.3306 0.5002 0.4925; 0.8324 0.4158 0.2206; 0.6659 0.6627 0.2193", "Mg": "0.3342 0.9993 0.9682; 0.3370 0.9982 0.4706; 0.3324 0.1626 0.7139; 0.5023 0.4194 0.7180; 0.3323 0.6716 0.7202; 0.6653 0.0019 0.9736", "N": "0.0007 0.9997 0.2196; 0.1675 0.2515 0.2185; 0.0002 0.1668 0.4644; 0.1692 0.4213 0.4638; 0.0004 0.0017 0.7196; 0.1567 0.2531 0.7198; 0.0005 0.1654 0.9745; 0.1657 0.4190 0.9726; 0.9954 0.4968 0.2220; 0.1733 0.7428 0.2079; 0.9986 0.6659 0.4632; 0.1591 0.9089 0.4627; 0.9956 0.5016 0.7171; 0.1553 0.7520 0.7333; 0.0032 0.6656 0.9776; 0.1611 0.9061 0.9784; 0.3335 0.0021 0.2191; 0.4995 0.2555 0.2101; 0.3351 0.1754 0.4677; 0.4954 0.4232 0.4699; 0.3340 0.9893 0.7198; 0.5099 0.2486 0.7291; 0.3396 0.1778 0.9714; 0.4979 0.4203 0.9683; 0.3328 0.5027 0.2283; 0.4980 0.7371 0.2202; 0.3317 0.6627 0.4618; 0.5085 0.9087 0.4575; 0.3207 0.4977 0.7085; 0.5121 0.7484 0.7194; 0.3277 0.6646 0.9767; 0.5021 0.9049 0.9805; 0.6673 0.0045 0.2220; 0.8331 0.2549 0.2183; 0.6642 0.1693 0.4673; 0.8324 0.4154 0.4533; 0.6685 0.0001 0.7164; 0.8341 0.2519 0.7204; 0.6617 0.1797 0.9723; 0.8347 0.4185 0.9858; 0.6695 0.4987 0.2205; 0.8286 0.7476 0.2186; 0.6698 0.6643 0.4494; 0.8332 0.9174 0.4673; 0.6789 0.5066 0.7182; 0.8350 0.7524 0.7205; 0.6690 0.6625 0.9897; 0.8395 0.9133 0.9717"}}, "run_times": ["one route's r²SCAN+rVV10 relaxations and elastic bands in our DFT code, with starts and steps from PET-MAD (96 atoms): 965 s on 8 vCPUs (AMD EPYC 9755).", "a search for paths with PET-MAD, and its r²SCAN+rVV10 saddles in our DFT code, 2 runs (96 atoms): 2,702 to 6,600 s each on 16 vCPUs (AMD EPYC 9755).", "r²SCAN+rVV10 single points in our DFT code, with a search for lower electronic states and Bader charges (96 atoms): 570 s on 8 vCPUs (AMD EPYC 9755).", "the phases, bands and saddle relaxed again in r²SCAN, in our DFT code, with steps from PET-MAD (96 atoms): 653 s on 8 vCPUs (AMD EPYC 9755).", "r²SCAN single points in our DFT code, with a search for lower electronic states (96 atoms): 128 s on 8 vCPUs (AMD EPYC 9755).", "the phases, bands and saddle relaxed again in PBEsol, in our DFT code, with steps from PET-MAD (96 atoms): 434 s on 8 vCPUs (AMD EPYC 9755).", "PBEsol single points in our DFT code, with a search for lower electronic states (96 atoms): 104 s on 8 vCPUs (AMD EPYC 9755).", "the phases, bands and saddle relaxed again in LDA, in our DFT code, with steps from PET-MAD (96 atoms): 489 s on 8 vCPUs (AMD EPYC 9755).", "LDA single points in our DFT code, with a search for lower electronic states (96 atoms): 116 s on 8 vCPUs (AMD EPYC 9755).", "HSE06 single points in our DFT code, with a search for lower electronic states (96 atoms): 57 s on one H100.", "r²SCAN+rVV10 single points in our DFT code, with a search for lower electronic states and Berry phases (96 atoms): 265 s on 8 vCPUs (Intel Xeon 6975P-C).", "r²SCAN single points in our DFT code, with a search for lower electronic states and Berry phases (96 atoms): 254 s on 8 vCPUs (AMD EPYC 9755).", "PBEsol single points in our DFT code, with a search for lower electronic states and Berry phases (96 atoms): 150 s on 8 vCPUs (AMD EPYC 9755).", "LDA single points in our DFT code, with a search for lower electronic states and Berry phases (96 atoms): 139 s on 8 vCPUs (AMD EPYC 9755)."]}